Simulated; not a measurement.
{"material": "amorphous Pr₀.₅Si₀.₅O₁.₀₇N₀.₄₆ on GaN", "family": "amorphous insulators on GaN and silicon carbide", "design": {"channel": "GaN", "host": "Si", "guest": "Pr", "share": 0.5, "nitrogen": 0.3}, "what": "one periodic stack of amorphous Pr₀.₅Si₀.₅O₁.₀₇N₀.₄₆ and GaN(0001), with two interfaces", "formula": "Ga120Pr22H18N142O53Si22", "method": "Quenched from the melt with the learned potential PET-MAD, and partly relaxed in r²SCAN (our DFT code) with the channel's inner planes held. The barriers use this stack's line-up, HSE06 edges for the channel, and dielectric-dependent PBE0 edges for the vibrating glass. The channel is two mirrored halves, whose backs are capped with hydrogen and face each other across a gap.", "check_against_measurements": {"summary": "Barriers for holes were compared with 18 photoemission values from three groups, mostly of simple oxides on GaN. A change of insulator within one group's values was 0.63 eV off, against 1.03 eV for predicting no change, but among the metal oxides alone it was hardly better than predicting no change. Barriers for electrons failed the same check (1.6 eV off, no better than no change), and oxynitrides, the interface's own dipole and the other properties are unchecked.", "properties": {"barrier for holes": {"bar": "missed, with an error in a change of 0.63 eV, where 0.5 was allowed and predicting no change gives 1.03", "least_change_taken_as_resolved": "0.65 eV"}}, "failed": {"barrier for electrons": "an error in a change of 1.63 eV, against a bar of 0.50 and 1.60 for predicting no change"}}, "known_limit": "Against 12 measured cases on GaN and SiC, ten of this method's conduction edges were within about 0.8 eV, as often high as low. MgO's was about 3 eV too low, and that of an oxide of Al and Ti 1.5 eV too high. So a change in the barrier for electrons between insulators was no better than predicting none. Where our DFT code holds a lanthanide's 4f shell in the core, it uses pslibrary's PAW files with an added f projector. That projector was set by agreement with VASP, so a repeat in VASP isn't wholly independent.", "caveats": ["The learned potential treated Pr as La. DFT has Pr with its 4f shell in the core, so the edges leave out any 4f levels.", "By our own rule, a cell is partly crystallised if its cations' strongest Bragg peak is over half a perfect crystal's. Glassy ones have 0.15 to 0.4 of it, and some lie between.", "The hybrid's gaps of these glasses can miss those of real films by about 2 eV either way. Silica's is 9.9 eV against a measured 8.9 (Afanas'ev and Stesmans, 2000), and MgO's barriers on GaN are 2.3 eV for holes and 0.1 for electrons, against a measured 1.2 and 2.8 (Supardan and colleagues, 2019)."], "against_photoemission": "This very pair wasn't compared. In the check's SiO₂ on GaN, the barrier for holes is within 0.1 eV of the median of 2 series of measurements (whose values span 1.2 eV). Nitrogen moves the valence edge, and this design may miss by another amount.", "quench_ps": 13.8, "partly_crystallised": false, "strongest_bragg_peak_of_the_cations": 0.229, "barriers_ev": {"electrons": 1.505, "holes": 0.332}, "r2scan_gap_at_one_k_point_ev": 1.596, "largest_force_left_ev_angstrom": 0.126, "structure_from_learned_potential": {"lattice_angstrom": [[9.567, 5.524, 0.0], [-9.567, 5.524, 0.0], [0.0, 0.0, 47.531]], "sites_fractional": [["Ga", 0.9955, 0.501, 0.5906], ["Ga", 0.1713, 0.8284, 0.5933], ["Ga", 0.0073, 0.9986, 0.5796], ["Ga", 0.1534, 0.3221, 0.5929], ["Ga", 0.3248, 0.6543, 0.5919], ["Ga", 0.3362, 0.1651, 0.5901], ["Ga", 0.4933, 0.4967, 0.5896], ["Ga", 0.6713, 0.8574, 0.5927], ["Ga", 0.5056, 0.0013, 0.5856], ["Ga", 0.6631, 0.3386, 0.5914], ["Ga", 0.8305, 0.6793, 0.5917], ["Ga", 0.8248, 0.1531, 0.5905], ["N", 0.164, 0.6632, 0.5762], ["N", 0.3341, 0.9973, 0.5775], ["N", 0.1726, 0.168, 0.5761], ["N", 0.3233, 0.4888, 0.577], ["N", 0.4945, 0.8281, 0.5776], ["N", 0.4978, 0.3329, 0.5756], ["N", 0.6597, 0.675, 0.5792], ["N", 0.8413, 0.999, 0.5737], ["N", 0.6671, 0.1727, 0.5761], ["N", 0.8295, 0.5073, 0.5783], ["N", 0.0071, 0.8307, 0.5763], ["N", 0.9895, 0.3279, 0.5784], ["Ga", 0.1666, 0.6662, 0.5359], ["Ga", 0.332, 0.9991, 0.5356], ["Ga", 0.1704, 0.1705, 0.5345], ["Ga", 0.3319, 0.4986, 0.5361], ["Ga", 0.4988, 0.8307, 0.5357], ["Ga", 0.5004, 0.3336, 0.5353], ["Ga", 0.6656, 0.6679, 0.5368], ["Ga", 0.8319, 0.9996, 0.5335], ["Ga", 0.6676, 0.169, 0.535], ["Ga", 0.8329, 0.5008, 0.5365], ["Ga", 0.0009, 0.8295, 0.5347], ["Ga", 0.9991, 0.3331, 0.5366], ["N", 0.0, 0.5, 0.5222], ["N", 0.1667, 0.8333, 0.5222], ["N", 0.0, 0.0, 0.5222], ["N", 0.1667, 0.3333, 0.5222], ["N", 0.3333, 0.6667, 0.5222], ["N", 0.3333, 0.1667, 0.5222], ["N", 0.5, 0.5, 0.5222], ["N", 0.6667, 0.8333, 0.5222], ["N", 0.5, 0.0, 0.5222], ["N", 0.6667, 0.3333, 0.5222], ["N", 0.8333, 0.6667, 0.5222], ["N", 0.8333, 0.1667, 0.5222], ["Ga", 0.0, 0.5, 0.481], ["Ga", 0.1667, 0.8333, 0.481], ["Ga", 0.0, 0.0, 0.481], ["Ga", 0.1667, 0.3333, 0.481], ["Ga", 0.3333, 0.6667, 0.481], ["Ga", 0.3333, 0.1667, 0.481], ["Ga", 0.5, 0.5, 0.481], ["Ga", 0.6667, 0.8333, 0.481], ["Ga", 0.5, 0.0, 0.481], ["Ga", 0.6667, 0.3333, 0.481], ["Ga", 0.8333, 0.6667, 0.481], ["Ga", 0.8333, 0.1667, 0.481], ["N", 0.1667, 0.6667, 0.4675], ["N", 0.3333, 1.0, 0.4675], ["N", 0.1667, 0.1667, 0.4675], ["N", 0.3333, 0.5, 0.4675], ["N", 0.5, 0.8333, 0.4675], ["N", 0.5, 0.3333, 0.4675], ["N", 0.6667, 0.6667, 0.4675], ["N", 0.8333, 1.0, 0.4675], ["N", 0.6667, 0.1667, 0.4675], ["N", 0.8333, 0.5, 0.4675], ["N", 0.0, 0.8333, 0.4675], ["N", 1.0, 0.3333, 0.4675], ["Ga", 0.1667, 0.6667, 0.4264], ["Ga", 0.3333, 1.0, 0.4264], ["Ga", 0.1667, 0.1667, 0.4264], ["Ga", 0.3333, 0.5, 0.4264], ["Ga", 0.5, 0.8333, 0.4264], ["Ga", 0.5, 0.3333, 0.4264], ["Ga", 0.6667, 0.6667, 0.4264], ["Ga", 0.8333, 1.0, 0.4264], ["Ga", 0.6667, 0.1667, 0.4264], ["Ga", 0.8333, 0.5, 0.4264], ["Ga", 0.0, 0.8333, 0.4264], ["Ga", 1.0, 0.3333, 0.4264], ["N", 0.0, 0.5, 0.4129], ["N", 0.1667, 0.8333, 0.4129], ["N", 0.0, 0.0, 0.4129], ["N", 0.1667, 0.3333, 0.4129], ["N", 0.3333, 0.6667, 0.4129], ["N", 0.3333, 0.1667, 0.4129], ["N", 0.5, 0.5, 0.4129], ["N", 0.6667, 0.8333, 0.4129], ["N", 0.5, 0.0, 0.4129], ["N", 0.6667, 0.3333, 0.4129], ["N", 0.8333, 0.6667, 0.4129], ["N", 0.8333, 0.1667, 0.4129], ["Ga", 0.0, 0.5, 0.3717], ["Ga", 0.1667, 0.8333, 0.3717], ["Ga", 0.0, 0.0, 0.3717], ["Ga", 0.1667, 0.3333, 0.3717], ["Ga", 0.3333, 0.6667, 0.3717], ["Ga", 0.3333, 0.1667, 0.3717], ["Ga", 0.5, 0.5, 0.3717], ["Ga", 0.6667, 0.8333, 0.3717], ["Ga", 0.5, 0.0, 0.3717], ["Ga", 0.6667, 0.3333, 0.3717], ["Ga", 0.8333, 0.6667, 0.3717], ["Ga", 0.8333, 0.1667, 0.3717], ["N", 0.1667, 0.6667, 0.3583], ["N", 0.3333, 1.0, 0.3583], ["N", 0.1667, 0.1667, 0.3583], ["N", 0.3333, 0.5, 0.3583], ["N", 0.5, 0.8333, 0.3583], ["N", 0.5, 0.3333, 0.3583], ["N", 0.6667, 0.6667, 0.3583], ["N", 0.8333, 1.0, 0.3583], ["N", 0.6667, 0.1667, 0.3583], ["N", 0.8333, 0.5, 0.3583], ["N", 0.0, 0.8333, 0.3583], ["N", 1.0, 0.3333, 0.3583], ["H", 0.3333, 1.0, 0.3368], ["H", 0.1667, 0.1667, 0.3368], ["H", 0.3333, 0.5, 0.3368], ["H", 0.5, 0.8333, 0.3368], ["H", 0.6667, 0.6667, 0.3368], ["H", 0.6667, 0.1667, 0.3368], ["H", 0.8333, 0.5, 0.3368], ["H", 0.0, 0.8333, 0.3368], ["H", 1.0, 0.3333, 0.3368], ["Ga", 0.9973, 0.4927, 0.9991], ["Ga", 0.1711, 0.8299, 0.9968], ["Ga", 0.0246, 0.0107, 0.9995], ["Ga", 0.1737, 0.3379, 0.0007], ["Ga", 0.3378, 0.6686, 0.0076], ["Ga", 0.3101, 0.1486, 0.0006], ["Ga", 0.504, 0.4949, 0.0019], ["Ga", 0.6774, 0.8274, 0.0008], ["Ga", 0.5038, 0.0053, 0.997], ["Ga", 0.6697, 0.3286, 0.0014], ["Ga", 0.8373, 0.6617, 0.0002], ["Ga", 0.84, 0.1607, 0.9983], ["N", 0.1671, 0.662, 0.0132], ["N", 0.3335, 0.9933, 0.0134], ["N", 0.1683, 0.1776, 0.0172], ["N", 0.3409, 0.5026, 0.0141], ["N", 0.509, 0.8356, 0.0118], ["N", 0.4926, 0.3206, 0.0117], ["N", 0.6691, 0.6594, 0.0146], ["N", 0.8433, 0.9942, 0.0126], ["N", 0.6741, 0.1635, 0.0131], ["N", 0.834, 0.4966, 0.0149], ["N", 0.0042, 0.8308, 0.0122], ["N", 0.004, 0.3308, 0.0131], ["Ga", 0.1641, 0.6664, 0.055], ["Ga", 0.3331, 0.9984, 0.0541], ["Ga", 0.1665, 0.1676, 0.0565], ["Ga", 0.3335, 0.4982, 0.0559], ["Ga", 0.5034, 0.8366, 0.0548], ["Ga", 0.4985, 0.3303, 0.0543], ["Ga", 0.6677, 0.666, 0.0553], ["Ga", 0.8359, 0.0003, 0.0541], ["Ga", 0.6681, 0.166, 0.0541], ["Ga", 0.8336, 0.4999, 0.0551], ["Ga", 0.0008, 0.8334, 0.0538], ["Ga", 0.0001, 0.3327, 0.0542], ["N", 0.0, 0.5, 0.0681], ["N", 0.1667, 0.8333, 0.0681], ["N", 0.0, 0.0, 0.0681], ["N", 0.1667, 0.3333, 0.0681], ["N", 0.3333, 0.6667, 0.0681], ["N", 0.3333, 0.1667, 0.0681], ["N", 0.5, 0.5, 0.0681], ["N", 0.6667, 0.8333, 0.0681], ["N", 0.5, 0.0, 0.0681], ["N", 0.6667, 0.3333, 0.0681], ["N", 0.8333, 0.6667, 0.0681], ["N", 0.8333, 0.1667, 0.0681], ["Ga", 0.0, 0.5, 0.1093], ["Ga", 0.1667, 0.8333, 0.1093], ["Ga", 0.0, 0.0, 0.1093], ["Ga", 0.1667, 0.3333, 0.1093], ["Ga", 0.3333, 0.6667, 0.1093], ["Ga", 0.3333, 0.1667, 0.1093], ["Ga", 0.5, 0.5, 0.1093], ["Ga", 0.6667, 0.8333, 0.1093], ["Ga", 0.5, 0.0, 0.1093], ["Ga", 0.6667, 0.3333, 0.1093], ["Ga", 0.8333, 0.6667, 0.1093], ["Ga", 0.8333, 0.1667, 0.1093], ["N", 0.1667, 0.6667, 0.1228], ["N", 0.3333, 1.0, 0.1228], ["N", 0.1667, 0.1667, 0.1228], ["N", 0.3333, 0.5, 0.1228], ["N", 0.5, 0.8333, 0.1228], ["N", 0.5, 0.3333, 0.1228], ["N", 0.6667, 0.6667, 0.1228], ["N", 0.8333, 1.0, 0.1228], ["N", 0.6667, 0.1667, 0.1228], ["N", 0.8333, 0.5, 0.1228], ["N", 0.0, 0.8333, 0.1228], ["N", 1.0, 0.3333, 0.1228], ["Ga", 0.1667, 0.6667, 0.1639], ["Ga", 0.3333, 1.0, 0.1639], ["Ga", 0.1667, 0.1667, 0.1639], ["Ga", 0.3333, 0.5, 0.1639], ["Ga", 0.5, 0.8333, 0.1639], ["Ga", 0.5, 0.3333, 0.1639], ["Ga", 0.6667, 0.6667, 0.1639], ["Ga", 0.8333, 1.0, 0.1639], ["Ga", 0.6667, 0.1667, 0.1639], ["Ga", 0.8333, 0.5, 0.1639], ["Ga", 0.0, 0.8333, 0.1639], ["Ga", 1.0, 0.3333, 0.1639], ["N", 0.0, 0.5, 0.1774], ["N", 0.1667, 0.8333, 0.1774], ["N", 0.0, 0.0, 0.1774], ["N", 0.1667, 0.3333, 0.1774], ["N", 0.3333, 0.6667, 0.1774], ["N", 0.3333, 0.1667, 0.1774], ["N", 0.5, 0.5, 0.1774], ["N", 0.6667, 0.8333, 0.1774], ["N", 0.5, 0.0, 0.1774], ["N", 0.6667, 0.3333, 0.1774], ["N", 0.8333, 0.6667, 0.1774], ["N", 0.8333, 0.1667, 0.1774], ["Ga", 0.0, 0.5, 0.2186], ["Ga", 0.1667, 0.8333, 0.2186], ["Ga", 0.0, 0.0, 0.2186], ["Ga", 0.1667, 0.3333, 0.2186], ["Ga", 0.3333, 0.6667, 0.2186], ["Ga", 0.3333, 0.1667, 0.2186], ["Ga", 0.5, 0.5, 0.2186], ["Ga", 0.6667, 0.8333, 0.2186], ["Ga", 0.5, 0.0, 0.2186], ["Ga", 0.6667, 0.3333, 0.2186], ["Ga", 0.8333, 0.6667, 0.2186], ["Ga", 0.8333, 0.1667, 0.2186], ["N", 0.1667, 0.6667, 0.232], ["N", 0.3333, 1.0, 0.232], ["N", 0.1667, 0.1667, 0.232], ["N", 0.3333, 0.5, 0.232], ["N", 0.5, 0.8333, 0.232], ["N", 0.5, 0.3333, 0.232], ["N", 0.6667, 0.6667, 0.232], ["N", 0.8333, 1.0, 0.232], ["N", 0.6667, 0.1667, 0.232], ["N", 0.8333, 0.5, 0.232], ["N", 0.0, 0.8333, 0.232], ["N", 1.0, 0.3333, 0.232], ["H", 0.3333, 1.0, 0.2535], ["H", 0.1667, 0.1667, 0.2535], ["H", 0.3333, 0.5, 0.2535], ["H", 0.5, 0.8333, 0.2535], ["H", 0.6667, 0.6667, 0.2535], ["H", 0.6667, 0.1667, 0.2535], ["H", 0.8333, 0.5, 0.2535], ["H", 0.0, 0.8333, 0.2535], ["H", 1.0, 0.3333, 0.2535], ["Si", 0.0078, 0.1426, 0.7777], ["Pr", 0.4529, 0.1829, 0.9398], ["O", 0.4432, 0.9063, 0.8125], ["N", 0.8539, 0.2422, 0.7055], ["N", 0.6389, 0.3326, 0.6309], ["O", 0.7692, 0.4172, 0.6857], ["Si", 0.0466, 0.4457, 0.7861], ["O", 0.6752, 0.7838, 0.9618], ["N", 0.8181, 0.2255, 0.8937], ["O", 0.2753, 0.0198, 0.908], ["O", 0.6975, 0.8675, 0.6719], ["O", 0.1549, 0.7869, 0.9589], ["Si", 0.9881, 0.0259, 0.8683], ["Pr", 0.545, 0.8734, 0.9335], ["Si", 0.3575, 0.4528, 0.9399], ["N", 0.3345, 0.9472, 0.8584], ["O", 0.4445, 0.8262, 0.7611], ["O", 0.628, 0.0425, 0.8516], ["Pr", 0.7171, 0.1999, 0.6547], ["Pr", 0.8234, 0.6354, 0.879], ["O", 0.6276, 0.602, 0.8514], ["Pr", 0.6094, 0.0501, 0.723], ["N", 0.6405, 0.8315, 0.726], ["Si", 0.458, 0.9138, 0.8466], ["O", 0.5977, 0.0868, 0.7742], ["O", 0.9744, 0.0855, 0.6924], ["Pr", 0.134, 0.6108, 0.9262], ["Si", 0.5441, 0.7469, 0.7547], ["Pr", 0.2756, 0.4261, 0.6584], ["O", 0.0164, 0.8587, 0.683], ["Si", 0.2055, 0.8919, 0.7436], ["O", 0.8845, 0.09, 0.8573], ["Pr", 0.9081, 0.8765, 0.7222], ["O", 0.4454, 0.3193, 0.6741], ["O", 0.9096, 0.0016, 0.7954], ["O", 0.668, 0.6522, 0.9139], ["O", 0.1412, 0.5014, 0.8147], ["O", 0.9899, 0.2708, 0.7914], ["O", 0.4487, 0.6248, 0.6894], ["Si", 0.2846, 0.134, 0.7614], ["N", 0.9654, 0.473, 0.9607], ["N", 0.287, 0.609, 0.6299], ["N", 0.3537, 0.3621, 0.9115], ["O", 0.4714, 0.7757, 0.8529], ["Pr", 0.2422, 0.6064, 0.7188], ["O", 0.0039, 0.5284, 0.63], ["O", 0.0919, 0.7697, 0.8939], ["O", 0.4228, 0.284, 0.7579], ["N", 0.8119, 0.6324, 0.9599], ["N", 0.3156, 0.9912, 0.7721], ["Pr", 0.3656, 0.2064, 0.8695], ["Pr", 0.7011, 0.8453, 0.8289], ["N", 0.5028, 0.0228, 0.9584], ["Pr", 0.3184, 0.4341, 0.7883], ["O", 0.8488, 0.7542, 0.6278], ["N", 0.9194, 0.4855, 0.7826], ["Pr", 0.9967, 0.3681, 0.8517], ["Si", 0.2628, 0.8852, 0.8902], ["Si", 0.9249, 0.5987, 0.7565], ["O", 0.5826, 0.2556, 0.8961], ["O", 0.1994, 0.0369, 0.7329], ["Si", 0.7152, 0.6504, 0.7843], ["Si", 0.8191, 0.372, 0.7147], ["O", 0.9706, 0.1369, 0.7438], ["Pr", 0.3922, 0.5614, 0.879], ["O", 0.4604, 0.4416, 0.6276], ["Si", 0.9913, 0.2163, 0.7112], ["N", 0.7258, 0.0238, 0.6216], ["Pr", 0.8984, 0.9793, 0.6478], ["Pr", 0.2737, 0.9653, 0.6711], ["O", 0.8204, 0.4243, 0.862], ["Pr", 0.8969, 0.6357, 0.662], ["Si", 0.4479, 0.9534, 0.7809], ["O", 0.1362, 0.4563, 0.8885], ["O", 0.3495, 0.1624, 0.6298], ["Si", 0.6131, 0.742, 0.6942], ["N", 0.6756, 0.3008, 0.7353], ["O", 0.6748, 0.3494, 0.9623], ["O", 0.8364, 0.7266, 0.8082], ["O", 0.3399, 0.8111, 0.9058], ["N", 0.3651, 0.4153, 0.8378], ["N", 0.8308, 0.4797, 0.9142], ["Pr", 0.5711, 0.4296, 0.7161], ["O", 0.0116, 0.0493, 0.9016], ["O", 0.585, 0.4998, 0.7988], ["Si", 0.7441, 0.0727, 0.8769], ["O", 0.3672, 0.6042, 0.9328], ["O", 0.1031, 0.2521, 0.6294], ["O", 0.8679, 0.1321, 0.9616], ["O", 0.1576, 0.4855, 0.7609], ["N", 0.1793, 0.0673, 0.9683], ["O", 0.7101, 0.6633, 0.6962], ["Si", 0.6722, 0.6453, 0.9475], ["Si", 0.7534, 0.3372, 0.8924], ["N", 0.0489, 0.7732, 0.7558], ["N", 0.1707, 0.1572, 0.7815], ["O", 0.5212, 0.0644, 0.6801], ["O", 0.2194, 0.3718, 0.9614], ["O", 0.2842, 0.8577, 0.719], ["N", 0.7646, 0.5924, 0.7561], ["O", 0.5114, 0.508, 0.9602], ["O", 0.9014, 0.8648, 0.8572], ["O", 0.5514, 0.3243, 0.8364], ["O", 0.1417, 0.3565, 0.7056], ["Pr", 0.0623, 0.9186, 0.8105], ["O", 0.9485, 0.5272, 0.7267], ["Si", 0.1683, 0.6508, 0.6413], ["Si", 0.8228, 0.4804, 0.9496], ["Pr", 0.6632, 0.3228, 0.7839], ["N", 0.6342, 0.7482, 0.7834], ["O", 0.6911, 0.9349, 0.895], ["Si", 0.484, 0.3152, 0.641], ["Si", 0.5328, 0.4597, 0.8325], ["Pr", 0.0557, 0.901, 0.9366], ["N", 0.1841, 0.8111, 0.6327], ["Pr", 0.0106, 0.237, 0.9284], ["O", 0.1281, 0.0921, 0.8494], ["O", 0.1489, 0.6389, 0.6757], ["O", 0.4284, 0.5835, 0.7481]]}, "structure_after_r2scan": {"lattice_angstrom": [[9.567, 5.524, 0.0], [-9.567, 5.524, 0.0], [0.0, 0.0, 47.531]], "sites_fractional": [["Ga", 0.9945, 0.5041, 0.5912], ["Ga", 0.1738, 0.8322, 0.5927], ["Ga", 0.0069, 0.9992, 0.5805], ["Ga", 0.1521, 0.3219, 0.5936], ["Ga", 0.322, 0.6537, 0.5927], ["Ga", 0.3358, 0.1651, 0.5906], ["Ga", 0.4919, 0.4969, 0.5897], ["Ga", 0.6685, 0.8572, 0.5927], ["Ga", 0.5114, 0.0034, 0.5885], ["Ga", 0.6606, 0.3379, 0.5919], ["Ga", 0.8305, 0.6808, 0.592], ["Ga", 0.8224, 0.1556, 0.5905], ["N", 0.1632, 0.6641, 0.5762], ["N", 0.3392, 0.0004, 0.5778], ["N", 0.1721, 0.1682, 0.5763], ["N", 0.322, 0.4895, 0.5773], ["N", 0.4924, 0.8276, 0.5779], ["N", 0.4964, 0.3336, 0.5758], ["N", 0.659, 0.6749, 0.5792], ["N", 0.8408, 0.0001, 0.5743], ["N", 0.667, 0.1752, 0.5757], ["N", 0.8279, 0.508, 0.5785], ["N", 0.0069, 0.8321, 0.5762], ["N", 0.9896, 0.3306, 0.5788], ["Ga", 0.1666, 0.6662, 0.5361], ["Ga", 0.3335, 0.9997, 0.5363], ["Ga", 0.1706, 0.1706, 0.5349], ["Ga", 0.3316, 0.4987, 0.5365], ["Ga", 0.4981, 0.8312, 0.5361], ["Ga", 0.5003, 0.3335, 0.5356], ["Ga", 0.6653, 0.6679, 0.5371], ["Ga", 0.8321, 0.9998, 0.534], ["Ga", 0.6667, 0.1687, 0.5352], ["Ga", 0.8325, 0.5007, 0.5369], ["Ga", 0.001, 0.8298, 0.535], ["Ga", 0.9991, 0.3337, 0.537], ["N", 0.0, 0.5, 0.5222], ["N", 0.1667, 0.8333, 0.5222], ["N", 0.0, 0.0, 0.5222], ["N", 0.1667, 0.3333, 0.5222], ["N", 0.3333, 0.6667, 0.5222], ["N", 0.3333, 0.1667, 0.5222], ["N", 0.5, 0.5, 0.5222], ["N", 0.6667, 0.8333, 0.5222], ["N", 0.5, 0.0, 0.5222], ["N", 0.6667, 0.3333, 0.5222], ["N", 0.8333, 0.6667, 0.5222], ["N", 0.8333, 0.1667, 0.5222], ["Ga", 0.0, 0.5, 0.481], ["Ga", 0.1667, 0.8333, 0.481], ["Ga", 0.0, 0.0, 0.481], ["Ga", 0.1667, 0.3333, 0.481], ["Ga", 0.3333, 0.6667, 0.481], ["Ga", 0.3333, 0.1667, 0.481], ["Ga", 0.5, 0.5, 0.481], ["Ga", 0.6667, 0.8333, 0.481], ["Ga", 0.5, 0.0, 0.481], ["Ga", 0.6667, 0.3333, 0.481], ["Ga", 0.8333, 0.6667, 0.481], ["Ga", 0.8333, 0.1667, 0.481], ["N", 0.1667, 0.6667, 0.4675], ["N", 0.3333, 1.0, 0.4675], ["N", 0.1667, 0.1667, 0.4675], ["N", 0.3333, 0.5, 0.4675], ["N", 0.5, 0.8333, 0.4675], ["N", 0.5, 0.3333, 0.4675], ["N", 0.6667, 0.6667, 0.4675], ["N", 0.8333, 1.0, 0.4675], ["N", 0.6667, 0.1667, 0.4675], ["N", 0.8333, 0.5, 0.4675], ["N", 0.0, 0.8333, 0.4675], ["N", 1.0, 0.3333, 0.4675], ["Ga", 0.1667, 0.6667, 0.4264], ["Ga", 0.3333, 1.0, 0.4264], ["Ga", 0.1667, 0.1667, 0.4264], ["Ga", 0.3333, 0.5, 0.4264], ["Ga", 0.5, 0.8333, 0.4264], ["Ga", 0.5, 0.3333, 0.4264], ["Ga", 0.6667, 0.6667, 0.4264], ["Ga", 0.8333, 1.0, 0.4264], ["Ga", 0.6667, 0.1667, 0.4264], ["Ga", 0.8333, 0.5, 0.4264], ["Ga", 0.0, 0.8333, 0.4264], ["Ga", 1.0, 0.3333, 0.4264], ["N", 0.0, 0.5, 0.4129], ["N", 0.1667, 0.8333, 0.4129], ["N", 0.0, 0.0, 0.4129], ["N", 0.1667, 0.3333, 0.4129], ["N", 0.3333, 0.6667, 0.4129], ["N", 0.3333, 0.1667, 0.4129], ["N", 0.5, 0.5, 0.4129], ["N", 0.6667, 0.8333, 0.4129], ["N", 0.5, 0.0, 0.4129], ["N", 0.6667, 0.3333, 0.4129], ["N", 0.8333, 0.6667, 0.4129], ["N", 0.8333, 0.1667, 0.4129], ["Ga", 0.0, 0.5, 0.3717], ["Ga", 0.1667, 0.8333, 0.3717], ["Ga", 0.0, 0.0, 0.3717], ["Ga", 0.1667, 0.3333, 0.3717], ["Ga", 0.3333, 0.6667, 0.3717], ["Ga", 0.3333, 0.1667, 0.3717], ["Ga", 0.5, 0.5, 0.3717], ["Ga", 0.6667, 0.8333, 0.3717], ["Ga", 0.5, 0.0, 0.3717], ["Ga", 0.6667, 0.3333, 0.3717], ["Ga", 0.8333, 0.6667, 0.3717], ["Ga", 0.8333, 0.1667, 0.3717], ["N", 0.1667, 0.6667, 0.3583], ["N", 0.3333, 1.0, 0.3583], ["N", 0.1667, 0.1667, 0.3583], ["N", 0.3333, 0.5, 0.3583], ["N", 0.5, 0.8333, 0.3583], ["N", 0.5, 0.3333, 0.3583], ["N", 0.6667, 0.6667, 0.3583], ["N", 0.8333, 1.0, 0.3583], ["N", 0.6667, 0.1667, 0.3583], ["N", 0.8333, 0.5, 0.3583], ["N", 0.0, 0.8333, 0.3583], ["N", 1.0, 0.3333, 0.3583], ["H", 0.3333, 1.0, 0.3368], ["H", 0.1667, 0.1667, 0.3368], ["H", 0.3333, 0.5, 0.3368], ["H", 0.5, 0.8333, 0.3368], ["H", 0.6667, 0.6667, 0.3368], ["H", 0.6667, 0.1667, 0.3368], ["H", 0.8333, 0.5, 0.3368], ["H", 0.0, 0.8333, 0.3368], ["H", 1.0, 0.3333, 0.3368], ["Ga", 0.9962, 0.4941, 0.9981], ["Ga", 0.1691, 0.8317, 0.9961], ["Ga", 0.0231, 0.0139, 0.9991], ["Ga", 0.1719, 0.339, 0.9998], ["Ga", 0.3366, 0.6701, 0.0068], ["Ga", 0.3102, 0.1507, 0.0004], ["Ga", 0.5024, 0.4973, 0.0012], ["Ga", 0.675, 0.8301, 0.0005], ["Ga", 0.5024, 0.0076, 0.9961], ["Ga", 0.6695, 0.3313, 0.0007], ["Ga", 0.8359, 0.6646, 0.0], ["Ga", 0.8398, 0.1629, 0.9978], ["N", 0.1661, 0.6639, 0.0127], ["N", 0.332, 0.9948, 0.0133], ["N", 0.1678, 0.1797, 0.017], ["N", 0.3396, 0.5037, 0.0138], ["N", 0.5075, 0.8376, 0.0118], ["N", 0.4928, 0.3238, 0.0114], ["N", 0.6673, 0.6615, 0.0143], ["N", 0.8414, 0.9959, 0.0126], ["N", 0.6737, 0.1664, 0.0126], ["N", 0.8336, 0.499, 0.0145], ["N", 0.0035, 0.8339, 0.0122], ["N", 0.0037, 0.3332, 0.0128], ["Ga", 0.1639, 0.6665, 0.0545], ["Ga", 0.3329, 0.9984, 0.0539], ["Ga", 0.1663, 0.1679, 0.0563], ["Ga", 0.3333, 0.4983, 0.0555], ["Ga", 0.503, 0.8368, 0.0545], ["Ga", 0.4985, 0.3307, 0.054], ["Ga", 0.6675, 0.6662, 0.055], ["Ga", 0.8358, 0.0005, 0.0538], ["Ga", 0.6681, 0.1663, 0.0537], ["Ga", 0.8336, 0.5001, 0.0547], ["Ga", 0.0008, 0.8338, 0.0536], ["Ga", 0.0001, 0.3331, 0.0538], ["N", 0.0, 0.5, 0.0681], ["N", 0.1667, 0.8333, 0.0681], ["N", 0.0, 0.0, 0.0681], ["N", 0.1667, 0.3333, 0.0681], ["N", 0.3333, 0.6667, 0.0681], ["N", 0.3333, 0.1667, 0.0681], ["N", 0.5, 0.5, 0.0681], ["N", 0.6667, 0.8333, 0.0681], ["N", 0.5, 0.0, 0.0681], ["N", 0.6667, 0.3333, 0.0681], ["N", 0.8333, 0.6667, 0.0681], ["N", 0.8333, 0.1667, 0.0681], ["Ga", 0.0, 0.5, 0.1093], ["Ga", 0.1667, 0.8333, 0.1093], ["Ga", 0.0, 0.0, 0.1093], ["Ga", 0.1667, 0.3333, 0.1093], ["Ga", 0.3333, 0.6667, 0.1093], ["Ga", 0.3333, 0.1667, 0.1093], ["Ga", 0.5, 0.5, 0.1093], ["Ga", 0.6667, 0.8333, 0.1093], ["Ga", 0.5, 0.0, 0.1093], ["Ga", 0.6667, 0.3333, 0.1093], ["Ga", 0.8333, 0.6667, 0.1093], ["Ga", 0.8333, 0.1667, 0.1093], ["N", 0.1667, 0.6667, 0.1228], ["N", 0.3333, 1.0, 0.1228], ["N", 0.1667, 0.1667, 0.1228], ["N", 0.3333, 0.5, 0.1228], ["N", 0.5, 0.8333, 0.1228], ["N", 0.5, 0.3333, 0.1228], ["N", 0.6667, 0.6667, 0.1228], ["N", 0.8333, 1.0, 0.1228], ["N", 0.6667, 0.1667, 0.1228], ["N", 0.8333, 0.5, 0.1228], ["N", 0.0, 0.8333, 0.1228], ["N", 1.0, 0.3333, 0.1228], ["Ga", 0.1667, 0.6667, 0.1639], ["Ga", 0.3333, 1.0, 0.1639], ["Ga", 0.1667, 0.1667, 0.1639], ["Ga", 0.3333, 0.5, 0.1639], ["Ga", 0.5, 0.8333, 0.1639], ["Ga", 0.5, 0.3333, 0.1639], ["Ga", 0.6667, 0.6667, 0.1639], ["Ga", 0.8333, 1.0, 0.1639], ["Ga", 0.6667, 0.1667, 0.1639], ["Ga", 0.8333, 0.5, 0.1639], ["Ga", 0.0, 0.8333, 0.1639], ["Ga", 1.0, 0.3333, 0.1639], ["N", 0.0, 0.5, 0.1774], ["N", 0.1667, 0.8333, 0.1774], ["N", 0.0, 0.0, 0.1774], ["N", 0.1667, 0.3333, 0.1774], ["N", 0.3333, 0.6667, 0.1774], ["N", 0.3333, 0.1667, 0.1774], ["N", 0.5, 0.5, 0.1774], ["N", 0.6667, 0.8333, 0.1774], ["N", 0.5, 0.0, 0.1774], ["N", 0.6667, 0.3333, 0.1774], ["N", 0.8333, 0.6667, 0.1774], ["N", 0.8333, 0.1667, 0.1774], ["Ga", 0.0, 0.5, 0.2186], ["Ga", 0.1667, 0.8333, 0.2186], ["Ga", 0.0, 0.0, 0.2186], ["Ga", 0.1667, 0.3333, 0.2186], ["Ga", 0.3333, 0.6667, 0.2186], ["Ga", 0.3333, 0.1667, 0.2186], ["Ga", 0.5, 0.5, 0.2186], ["Ga", 0.6667, 0.8333, 0.2186], ["Ga", 0.5, 0.0, 0.2186], ["Ga", 0.6667, 0.3333, 0.2186], ["Ga", 0.8333, 0.6667, 0.2186], ["Ga", 0.8333, 0.1667, 0.2186], ["N", 0.1667, 0.6667, 0.232], ["N", 0.3333, 1.0, 0.232], ["N", 0.1667, 0.1667, 0.232], ["N", 0.3333, 0.5, 0.232], ["N", 0.5, 0.8333, 0.232], ["N", 0.5, 0.3333, 0.232], ["N", 0.6667, 0.6667, 0.232], ["N", 0.8333, 1.0, 0.232], ["N", 0.6667, 0.1667, 0.232], ["N", 0.8333, 0.5, 0.232], ["N", 0.0, 0.8333, 0.232], ["N", 1.0, 0.3333, 0.232], ["H", 0.3333, 1.0, 0.2535], ["H", 0.1667, 0.1667, 0.2535], ["H", 0.3333, 0.5, 0.2535], ["H", 0.5, 0.8333, 0.2535], ["H", 0.6667, 0.6667, 0.2535], ["H", 0.6667, 0.1667, 0.2535], ["H", 0.8333, 0.5, 0.2535], ["H", 0.0, 0.8333, 0.2535], ["H", 1.0, 0.3333, 0.2535], ["Si", 0.996, 0.1555, 0.7773], ["Pr", 0.4532, 0.1894, 0.9389], ["O", 0.4313, 0.9071, 0.812], ["N", 0.8462, 0.2576, 0.7049], ["N", 0.6295, 0.3255, 0.6312], ["O", 0.7583, 0.4301, 0.6855], ["Si", 0.0324, 0.4557, 0.7856], ["O", 0.6659, 0.7873, 0.9615], ["N", 0.8138, 0.2376, 0.8926], ["O", 0.2712, 0.0323, 0.9077], ["O", 0.6814, 0.8682, 0.6707], ["O", 0.1464, 0.7914, 0.9583], ["Si", 0.981, 0.0351, 0.8679], ["Pr", 0.5322, 0.8679, 0.9322], ["Si", 0.3517, 0.4583, 0.9389], ["N", 0.3303, 0.9621, 0.858], ["O", 0.4453, 0.8552, 0.7598], ["O", 0.6223, 0.0492, 0.8506], ["Pr", 0.7012, 0.1923, 0.6569], ["Pr", 0.8138, 0.6461, 0.8782], ["O", 0.6158, 0.6136, 0.8516], ["Pr", 0.6096, 0.07, 0.7263], ["N", 0.6346, 0.8432, 0.7257], ["Si", 0.4499, 0.9228, 0.8461], ["O", 0.5807, 0.1103, 0.7767], ["O", 0.9589, 0.0943, 0.692], ["Pr", 0.1201, 0.6224, 0.9237], ["Si", 0.5358, 0.765, 0.7549], ["Pr", 0.2739, 0.427, 0.659], ["O", 0.008, 0.8723, 0.6824], ["Si", 0.1861, 0.9004, 0.7448], ["O", 0.8775, 0.0991, 0.8566], ["Pr", 0.8952, 0.8887, 0.7227], ["O", 0.4373, 0.3246, 0.6743], ["O", 0.8973, 0.0117, 0.7941], ["O", 0.6693, 0.6635, 0.9137], ["O", 0.13, 0.5109, 0.8139], ["O", 0.9727, 0.2797, 0.7915], ["O", 0.4391, 0.6271, 0.6905], ["Si", 0.2723, 0.147, 0.7614], ["N", 0.962, 0.476, 0.9596], ["N", 0.2763, 0.6053, 0.6304], ["N", 0.3473, 0.3686, 0.9102], ["O", 0.4622, 0.7846, 0.8532], ["Pr", 0.2348, 0.6141, 0.7189], ["O", 0.9986, 0.5396, 0.6302], ["O", 0.0841, 0.7843, 0.8931], ["O", 0.4121, 0.2957, 0.757], ["N", 0.8075, 0.638, 0.9599], ["N", 0.2971, 0.0004, 0.7732], ["Pr", 0.3565, 0.2192, 0.8692], ["Pr", 0.6922, 0.855, 0.8297], ["N", 0.4984, 0.0235, 0.9576], ["Pr", 0.3035, 0.4443, 0.7885], ["O", 0.8471, 0.758, 0.6276], ["N", 0.9076, 0.499, 0.7823], ["Pr", 0.9831, 0.3719, 0.8505], ["Si", 0.2568, 0.8979, 0.8894], ["Si", 0.9092, 0.6118, 0.7568], ["O", 0.5796, 0.2689, 0.8958], ["O", 0.1865, 0.0475, 0.7331], ["Si", 0.6996, 0.6634, 0.7843], ["Si", 0.811, 0.3871, 0.7144], ["O", 0.9597, 0.1499, 0.7432], ["Pr", 0.3733, 0.5666, 0.8778], ["O", 0.4557, 0.4419, 0.6275], ["Si", 0.9815, 0.2281, 0.7105], ["N", 0.7114, 0.0267, 0.6204], ["Pr", 0.8889, 0.9788, 0.6487], ["Pr", 0.2613, 0.9559, 0.6727], ["O", 0.815, 0.4377, 0.8612], ["Pr", 0.8981, 0.6468, 0.6635], ["Si", 0.4351, 0.9694, 0.7816], ["O", 0.1259, 0.4659, 0.8874], ["O", 0.343, 0.1621, 0.6303], ["Si", 0.6038, 0.7493, 0.6944], ["N", 0.6683, 0.3135, 0.735], ["O", 0.6717, 0.3556, 0.9616], ["O", 0.8207, 0.7359, 0.8085], ["O", 0.3303, 0.8195, 0.9051], ["N", 0.3509, 0.4234, 0.8382], ["N", 0.8309, 0.4926, 0.9136], ["Pr", 0.5648, 0.4401, 0.7157], ["O", 0.0054, 0.063, 0.9012], ["O", 0.5653, 0.5133, 0.7987], ["Si", 0.7372, 0.0827, 0.8765], ["O", 0.3565, 0.6084, 0.9323], ["O", 0.0996, 0.2505, 0.6297], ["O", 0.8749, 0.1374, 0.9616], ["O", 0.1403, 0.4897, 0.76], ["N", 0.1827, 0.0764, 0.9682], ["O", 0.7044, 0.6739, 0.6965], ["Si", 0.669, 0.6517, 0.9472], ["Si", 0.7503, 0.3505, 0.8918], ["N", 0.0249, 0.7903, 0.7569], ["N", 0.1605, 0.1756, 0.7812], ["O", 0.509, 0.0644, 0.6833], ["O", 0.2152, 0.3756, 0.9607], ["O", 0.2551, 0.8523, 0.7208], ["N", 0.7454, 0.5981, 0.7567], ["O", 0.5063, 0.5132, 0.9592], ["O", 0.8927, 0.8736, 0.8572], ["O", 0.5428, 0.3388, 0.8358], ["O", 0.1328, 0.3669, 0.7039], ["Pr", 0.0473, 0.9302, 0.809], ["O", 0.9377, 0.5452, 0.7264], ["Si", 0.1644, 0.6575, 0.6413], ["Si", 0.8202, 0.4876, 0.949], ["Pr", 0.6515, 0.347, 0.7839], ["N", 0.6248, 0.7659, 0.7836], ["O", 0.6837, 0.9464, 0.895], ["Si", 0.4773, 0.3145, 0.6415], ["Si", 0.5197, 0.4718, 0.8327], ["Pr", 0.0561, 0.9163, 0.9357], ["N", 0.1883, 0.8189, 0.6318], ["Pr", 0.0078, 0.253, 0.9267], ["O", 0.1215, 0.0989, 0.8492], ["O", 0.1447, 0.66, 0.6757], ["O", 0.4138, 0.6033, 0.7492]]}, "definitions": "The barrier for holes is the channel's valence edge less the insulator's, and that for electrons is the insulator's conduction edge less the channel's. By our own rule, the glass's valence edge passes over one filled level for every 20 anions, which in oxides usually puts it 0.2 to 0.7 eV under the highest, and with nitrogen can put it further. Its conduction edge passes over up to as many empty levels that are spread over fewer than ten atoms.", "run_times": ["r²SCAN and HSE06 on the channel's crystal in our DFT code (4 atoms): 11 s on 16 vCPUs (Intel Xeon).", "melt, quench and vibrations of the glass with PET-MAD, 6 runs (106 atoms): 2,339 to 2,824 s each on 4 vCPUs (AMD EPYC).", "r²SCAN relaxation of the glass in our DFT code, 6 runs (106 atoms): 173 to 941 s each on 16 vCPUs (AMD EPYC, Intel Xeon).", "levels of the glass in our DFT code, once with HSE06 and twice with dielectric-dependent PBE0, 6 runs (106 atoms): 170 to 222 s each on 16 vCPUs (AMD EPYC).", "melt and quench of the insulator on the channel with PET-MAD, 10 runs (287 atoms): 874 to 1,986 s each on 16 vCPUs (AMD EPYC, Intel Xeon).", "r²SCAN relaxation of the stack in our DFT code, 10 runs (377 atoms): 441 to 868 s each on 16 vCPUs (AMD EPYC)."]}